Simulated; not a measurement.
{"formula": "Mn5CrO8", "space_group": "C2/m", "property": "Raman spectrum", "method": {"name": "harmonic modes at Γ, from force constants by displacements in r²SCAN+U, and Raman tensors by perturbation theory in PBEsol, with Placzek's formula for a powder's areas at 532 nm and 300 K, off resonance", "program": "The DFT code, with our own scripts for the modes, their symmetries and their areas", "known_error": "In our tests on 11 magnets with a gap, ten of them with a U, half of 62 measured Raman lines were met within 1.2%, and nine in ten within 3.8%."}, "notes": ["Strongest means of largest area. Widths aren't calculated, and a narrow line may stand taller.", "At third order the DFT code takes a magnet only in a GGA without a U, whose gap is usually far too narrow, and the response may then be several times too large.", "Only a few kinds of bond are examined in naming a mode's motion, so it may also stretch others.", "The magnetic order has less symmetry than the atoms, and the modes are averaged over its domains, so any splitting that it causes is left out.", "Scattering by magnons is left out.", "The remaining notes are on the crystal's structure and ground state.", "In our tests on oxides, the gap in r²SCAN with a U missed measured ones by 0.5 eV on average, and was about as often too wide as too narrow.", "r²SCAN+U can choose the wrong magnetic order, or give one to a crystal that really has none."], "caution": "Some of these results are doubtful; see the notes after them.", "values": {"lines_allowed_by_symmetry": 15, "strongest_line_cm-1": null, "strongest_line_percent_of_area": null, "strongest_line_efficiency_1e-9_per_cm_per_sr": null, "total_efficiency_1e-9_per_cm_per_sr": null, "lines": [{"frequency_cm-1": 172, "symmetry": "Bg", "area_percent_of_strongest": null, "kinetic_energy_and_motion": "Mn 73%, O 27%"}, {"frequency_cm-1": 178, "symmetry": "Ag", "area_percent_of_strongest": null, "kinetic_energy_and_motion": "Mn 89%"}, {"frequency_cm-1": 185, "symmetry": "Ag", "area_percent_of_strongest": null, "kinetic_energy_and_motion": "Mn 84%, O 16%"}, {"frequency_cm-1": 241, "symmetry": "Bg", "area_percent_of_strongest": null, "kinetic_energy_and_motion": "O 81%, Mn 19%"}, {"frequency_cm-1": 303, "symmetry": "Ag", "area_percent_of_strongest": null, "kinetic_energy_and_motion": "O 94%; stretches Mn–O"}, {"frequency_cm-1": 327, "symmetry": "Ag", "area_percent_of_strongest": null, "kinetic_energy_and_motion": "O 93%; stretches Mn–O"}, {"frequency_cm-1": 349, "symmetry": "Bg", "area_percent_of_strongest": null, "kinetic_energy_and_motion": "O 100%"}, {"frequency_cm-1": 407, "symmetry": "Bg", "area_percent_of_strongest": null, "kinetic_energy_and_motion": "O 100%"}, {"frequency_cm-1": 432, "symmetry": "Ag", "area_percent_of_strongest": null, "kinetic_energy_and_motion": "O 94%"}, {"frequency_cm-1": 459, "symmetry": "Ag", "area_percent_of_strongest": null, "kinetic_energy_and_motion": "O 95%; stretches Mn–O"}, {"frequency_cm-1": 499, "symmetry": "Bg", "area_percent_of_strongest": null, "kinetic_energy_and_motion": "O 94%; stretches Mn–O"}, {"frequency_cm-1": 557, "symmetry": "Bg", "area_percent_of_strongest": null, "kinetic_energy_and_motion": "O 99%; stretches Mn–O"}, {"frequency_cm-1": 558, "symmetry": "Ag", "area_percent_of_strongest": null, "kinetic_energy_and_motion": "O 100%"}, {"frequency_cm-1": 595, "symmetry": "Ag", "area_percent_of_strongest": null, "kinetic_energy_and_motion": "O 98%; stretches Mn–O"}, {"frequency_cm-1": 642, "symmetry": "Ag", "area_percent_of_strongest": null, "kinetic_energy_and_motion": "O 100%; stretches Mn–O"}], "optical_modes_by_where_symmetry_allows_them": {"Raman": "9Ag + 6Bg", "infrared": "10Au + 14Bu"}, "mean_electronic_permittivity_in_PBEsol": null}, "structure": {"cell": {"a": 10.77, "b": 5.831, "c": 5.86, "beta": 122.26}, "sites": [["Mn", "2a", 0, 0, 0], ["Mn", "4f", 0.25, 0.25, 0.5], ["Mn", "4i", 0.3718, 0, 0.1162], ["Cr", "2c", 0, 0, 0.5], ["O", "4i", 0.2238, 0, 0.6999], ["O", "4i", 0.2486, 0, 0.2841], ["O", "8j", 0.0056, 0.2236, 0.2495]], "relaxed_in": "r²SCAN+U (U = 1.7 eV on Mn and 1 eV on Cr)", "starting_structure": "a calculated one from the Materials Project"}, "ground_state": {"method": "r²SCAN+U", "program": "dft", "energy_above_hull_meV_per_atom": 12, "magnetic_order": "antiferromagnetic", "kind_of_order_is_decided_in_this_method": false}, "notes_on_the_results": {"notes": ["Those differ slightly, which adds to the error of any difference between the runs, and can by itself fail a check.", "The program's own bound on the numerical error of the Raman tensors, in PBEsol, stayed over a quarter of their largest entry on the meshes that were tried. So the lines' areas, the permittivity and any longitudinal frequency are unsettled, and nothing that rests on them counts as a value.", "By the unsettled areas, the line of largest area, at 595 cm⁻¹ and of symmetry Ag, has an efficiency of 11273 × 10⁻⁹ per cm and steradian, and 26% of the area of all the lines. Together, they have 42929 × 10⁻⁹ per cm and steradian.", "The line at 327 cm⁻¹ is 92% as strong as the strongest, so a small error could make them change places.", "In the vibration at 595 cm⁻¹, with the largest move of an atom taken as 0.1 Å, the first-order changes of length include −0.06 to +0.10 Å for Mn–O (1.93 to 2.28 Å long, and changing most at 2.03) and +0.02 to +0.04 Å for Cr–O (1.99 to 2.04 Å long, and changing most at 1.99).", "For the three strongest lines by the unsettled areas, the sites with at least 15% of the kinetic energy are: O2 (50%), O3 (28%) and O1 (20%) in the Ag line at 595 cm⁻¹; O3 (68%) and O1 (22%) in the Ag line at 327 cm⁻¹; O3 (69%) and O2 (17%) in the Ag line at 642 cm⁻¹. An element's sites are numbered in the structure's order.", "The Raman tensors hadn't settled with the k-points and the real-space grids. The DFT code bounds their error by 26% of the largest entry, and a strength goes as their square.", "With a least direct gap of only 0.47 eV in PBEsol, the Raman strengths are rough, and in our test a gap of 1.2 eV gave ZnO the wrong strongest line. They grow fast as a gap narrows, so any error in the gap shows in them, and a laser of 2.33 eV that is near the real gap, or above it, gives other strengths, by resonance.", "A separate calculation of its harmonic spectrum, by frozen waves, found no imaginary mode at its own wavevectors.", "The remaining notes are on the crystal's structure and ground state.", "The magnetic order is undecided, since the lowest states are too close to rank with confidence.", "The gap depends on the order: in r²SCAN+U and on the same k-points, another state, with a net moment of 1.0 μB per formula unit, has a gap that is 0.16 eV narrower."]}, "run_times": {"this_property": ["r²SCAN+U finite-difference Γ-point phonons with their ground state (28 atoms, 72 k-points, spin-polarised): 19 min on 16 vCPUs (AMD EPYC).", "PBEsol single point (28 atoms, 36 k-points, spin-polarised): 24 s on 4 vCPUs (Intel Xeon).", "PBEsol DFPT Raman tensors and χ⁽²⁾ with their ground state (28 atoms, 48 k-points, 144-point k-mesh for the field's response in a reduced basis, spin-polarised): 80 min on 16 vCPUs (Intel Xeon).", "PBEsol DFPT Raman tensors and χ⁽²⁾ with their ground state, stopped by an error (28 atoms, 144 k-points, spin-polarised): 57 min on 16 vCPUs (Intel Xeon).", "PBEsol single point (28 atoms, 36 k-points, spin-polarised): 3.3 min on 4 vCPUs (Intel Xeon).", "PBEsol single point (28 atoms, 140 k-points, spin-polarised): 2.1 min on 16 vCPUs (Intel Xeon).", "PBEsol single point with band energies, 3 runs (28 atoms, 140 k-points, spin-polarised): from 2.5 min (bands at 22 k-points) to 3.9 min (bands at 146 k-points) on 16 vCPUs (Intel Xeon), summing to 9.6 min.", "Together these used 45 vCPU-hours."]}}